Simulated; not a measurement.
{"formula": "CuAlS2", "space_group": "P-4m2", "property": "point defect", "of": {"defect": "N on S's site"}, "method": {"name": "HSE06 supercell at one k-point, with the atoms held where r²SCAN left them after a search in PBEsol, and corrected for its size", "program": "VASP 6.6.1, with our DFT code for the band gap and the permittivities, and pydefect 0.10.1 for the correction", "known_error": "Only two deep acceptors' levels were checked, which were 0.06 and 0.13 eV deeper than measured; it binds localised holes less deeply than our study in r²SCAN, by up to 2 eV in the widest gaps."}, "notes": ["Charges from +1 to −1 were calculated, in a supercell of 48 atoms whose images lie 9.9 Å apart. There, at one mean-value k-point, away from Γ, VASP relaxed eight defect structures with PBEsol, and then, with r²SCAN, the best at each charge that the defect held. A relaxation stops, often at its first step in the second functional, once it is predicted to gain under 4 meV more in the first or 8 meV in the second, and that gain is counted. One that runs out of steps may have up to 50 meV left. The size correction (after Kumagai and Oba) uses a static permittivity of 7.7 to 8.2 by axis.", "Only the nearest neighbours are listed, so longer bonds may be left out.", "The remaining notes are on the crystal's structure and ground state.", "r²SCAN puts Cu's and Ag's filled d levels too high, so such a compound's gap is typically 0.6 to 1.1 eV too narrow, and can close."], "caution": "Some of these results are doubtful; see the notes after them.", "values": {"host_band_gap_eV": 2.76, "stable_charges": [0, -1], "further_charges_may_be_stable": true, "transition_levels": [{"charges": "0/-1", "above_valence_band_eV": 0.69, "below_conduction_band_eV": 2.07}]}, "structure": {"cell": {"a": 3.709, "c": 5.326}, "sites": [["Cu", "1a", 0, 0, 0], ["Al", "1c", 0.5, 0.5, 0.5], ["S", "2g", 0, 0.5, 0.2529]], "relaxed_in": "r²SCAN", "starting_structure": "a calculated one from the Open Quantum Materials Database"}, "ground_state": {"method": "r²SCAN", "program": "our DFT code", "energy_above_hull_meV_per_atom": 13, "magnetic_order": "none"}, "notes_on_the_results": {"notes": ["VASP then ran HSE06 on three of the defect's structures and on the perfect cell, with the atoms held. Those are the states that were stable in r²SCAN or might become so, and the hybrid hasn't tested any other charge. The valence-band top is the perfect cell's highest level, moved by r²SCAN's step from its k-point to the true top, and the gap of 2.8 eV is HSE06's by our DFT code.", "As the Fermi level rises through the gap, the defect's charge goes from 0 to −1. (0/−1) lies 0.69 eV above the valence-band top and 2.07 eV below the conduction-band bottom. No positive state was found to be stable in the gap (but no starting structure put a second hole into the first one's distortion).", "Counting from the valence-band top, the study from r²SCAN's energies, in the same gap, has (0/−1) at 0.83 eV. That study's energy at a charge of 0 isn't plain r²SCAN's, whose self-interaction tends to spread a carrier. The trapped hole's energy is taken from its orbital, as calculated in the same structure without that carrier.", "At a charge of −1, it has 2 Al at 1.82 Å and 2 Cu at 2.00 Å, where S had 2 Al at 2.27 Å and 2 Cu at 2.29 Å. At a charge of 0, with one unpaired electron and 77% of the atoms' spin on two Cu and one N, it has 2 Al at 1.86 Å and 2 Cu at 1.96 Å, where S had 2 Al at 2.27 Å and 2 Cu at 2.29 Å, and lies 0.3 Å off the site.", "With self-interaction taken out, the study in r²SCAN traps a hole 0.83 eV from the valence-band top, at a charge of 0. Methods can differ by half an eV or more on such a carrier, even on one structure.", "HSE06 often makes so wide a gap too narrow, by a few tenths of an eV or, in the widest, by over 2 eV, so levels may lie further from one edge or both than is given, and one just inside the true gap may be missed.", "The remaining notes are on the crystal's structure and ground state.", "The crystal lies 13 meV per atom above another structure of this formula, a measured one (COD 9009930) in space group I-42d."]}, "run_times": {"this_property": ["Our DFT code, r²SCAN single point (4 atoms, 108 k-points): 5 s on 4 vCPUs (AMD EPYC).", "Our DFT code, HSE06 single point with band energies (4 atoms, 108 k-points, bands at 1 k-point): 11 s on 16 vCPUs (AMD EPYC).", "Our DFT code, r²SCAN single point with band energies (4 atoms, 256 k-points, bands at 4 k-points): 6 s on 4 vCPUs (AMD EPYC).", "Our DFT code, r²SCAN DFPT Γ-point phonons, permittivity and Born charges with their ground state (4 atoms, 192 k-points, further k-points of its own for the field's response): 41 s on 4 vCPUs (AMD EPYC).", "pydefect, finite-size charge corrections, 14 runs: 2 to 3 s each on 4 vCPUs, summing to 32 s.", "Its runs, timed or not, include those on the perfect crystal, and the semilocal search for the defect's structures."]}}